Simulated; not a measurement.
{"formula": "AgAu3Sn2", "space_group": "Cmcm", "property": "optical response and colour of a metal", "method": {"name": "r²SCAN", "program": "dft", "known_error": "In our tests on 21 metals, its reflectance near 633 nm missed the measured one by 4 percentage points in the median, but by 19 to 28 in copper, TiN and AuAl₂, and in an earlier test by 38 in VN."}, "notes": ["The spectrum is that of independent particles, without local fields or spin–orbit coupling. The free electrons' damping isn't calculated, but taken as 0.1 eV. The transitions between bands are smeared by 0.1 eV, and their lifetimes, which would smooth peaks and dips, are left out.", "A reflectance is a flat surface's at normal incidence, and the colour is that of its mirror reflection in daylight. They and ε are means over polarisations. The film is free-standing and has that mean ε, and the sunlight is AM1.5G. The sphere is far smaller than the wavelength, and a value for a range is a mean over photon energy.", "r²SCAN puts the filled d bands of Au too high, so any transitions from them begin too low, in a true metal by some tenths of an eV.", "The lowest plasmon is taken as the first energy at which ε₁ rises through zero with an ε₂ under 2, or under 5 if that zero is sharp. The strongest peak of energy loss can lie far higher. Over 8 eV ε₁ often grazes zero, so the plasmon can be many eV wide, and another zero could have counted. Its energy hasn't been tested against measurement."], "structure": {"cell": {"a": 13.037, "b": 7.216, "c": 5.617}, "sites": [["Ag", "4c", 0, 0.3552, 0.25], ["Au", "4a", 0, 0, 0], ["Au", "8e", 0.3286, 0, 0], ["Sn", "8g", 0.1618, 0.8342, 0.25]], "relaxed_in": "r²SCAN", "starting_structure": "a calculated one from the Alexandria database"}, "values": {"unscreened_plasma_energy_of_free_electrons_eV": 5.7, "least_unscreened_plasma_energy_over_polarisations_eV": 5.38, "polarisation_of_plasmon_and_onset": "along c", "lowest_plasmon_eV": 9.88, "interband_onset_eV": null, "reflectance_percent": {"450 nm": 70, "550 nm": 70, "633 nm": 69, "650 nm": 70}, "permittivity_at_633_nm": {"ε1": -14, "ε2": 20}, "interband_ε2": {"0.5 eV": 94, "0.75 eV": 60, "1 eV": 45, "1.25 eV": 38, "1.5 eV": 25, "2 eV": 19, "3 eV": 8.3, "5 eV": 4.1}, "plasmonic_quality_−ε1/ε2_at_633_nm": 0.71, "colour_CIELAB": {"L*": 87, "a*": -1, "b*": 0, "C*": 1}, "sunlight_absorbed_by_an_opaque_piece_percent": 26, "daylight_through_a_10_nm_film_percent": 21, "width_of_hyperbolic_range_eV": 0.0, "absorption_of_a_small_sphere_in_water_um2_per_um3": {"400 to 700 nm": 15, "700 to 1350 nm": 3.3}, "mean_interband_ε2_from_800_to_2500_nm": 49}, "ground_state": {"method": "r²SCAN", "program": "dft", "energy_above_hull_meV_per_atom": 51, "magnetic_order": "none"}, "notes_on_the_results": {"notes": ["The free electrons' plasma energy is 5.70 eV (5.4 along a, 5.7 along b and 6.0 along c). The plasmon is given for light polarised along c, where the crystal conducts best. With the transitions between bands, the lowest plasmon lies at 9.88 eV, where that polarisation's ε₁ rises through zero and ε₂, with the free electrons' part, is 1.6.", "For light polarised along c, the ε₂ of the transitions between bands is already over 1 at 0.3 eV, the lowest energy that is looked at, so no onset is given. A clear window, in which it stays under 1 just above the plasmon, is looked for only where the plasmon lies under 5 eV.", "At 633 nm, by axis, ε is −14 + 22i along a, −20 + 17i along b and −7.8 + 20i along c. Depending on the polarisation, it reflects 70% along a, 76% along b and 62% along c, a contrast of 14 points.", "The absorption of a small sphere of it in water has no strong, clear peak between 0.5 and 5 eV, but rises to 110 μm² per μm³ by 5 eV. The sphere's plasmon needs ε₁ near −3.5 and a small ε₂."]}, "run_times": {"this_property": ["r²SCAN single point with independent-particle optics (12 atoms, 252 k-points, 126-point k-mesh for the optics, 181 bands, k·p interpolation between the k-points): 4.5 min on 4 vCPUs (Intel Xeon)."]}}